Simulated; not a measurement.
{"formula": "Ti3Fe2In", "space_group": "P4/mmm", "property": "electric field gradients and quadrupole couplings", "method": {"name": "r²SCAN", "program": "dft", "known_error": "In our tests on 74 crystals, none a known magnet or with a U, 83 quadrupole couplings lay typically 10% from the measured ones, but small ones can be far off, and in four salts with nearly degenerate d orbitals Fe's Mössbauer splittings were mostly 1.6 to 3 times too large."}, "notes": ["The gradients are for atoms at rest. Vzz is the tensor's principal value of largest size. A coupling is the size of eQVzz/h, for the isotope's tabulated quadrupole moment Q (Stone, IAEA, INDC(NDS)-0833, 2021). A site's number counts its element's sites in the structure's order.", "Spin–orbit coupling is left out, which can move the gradients at and beside In. In our tests it moved some heavy elements' by next to nothing, and Bi's in Bi₂Se₃ by over half.", "The gradients are those of the magnetic state, whose order, uneven filling of the orbitals or slight distortion can give a site a gradient or an asymmetry that the structure's symmetry forbids. Where it makes a site's atoms differ, the largest is given. An NQR line leaves out the hyperfine field of that order, which would split it.", "The remaining notes are on the crystal's structure and ground state.", "r²SCAN puts the magnetic metals Cr, Fe and Co too low in energy beside many of their compounds, so one that has been made can seem unstable, most of all where that element is among its competing phases.", "r²SCAN can give a metal moments that are too large, or that the real one lacks, and can choose the wrong order."], "caution": "Some of these results are doubtful; see the notes after them.", "values": {"sites": {"Ti1": {"Vzz_1e21_V_per_m2": -1.38, "asymmetry": 0.0, "isotope": "49Ti", "quadrupole_coupling_size_MHz": 8.25, "highest_NQR_line_MHz": 1.77}, "Ti2": {"Vzz_1e21_V_per_m2": 1.89, "asymmetry": 0.0, "isotope": "49Ti", "quadrupole_coupling_size_MHz": 11.3, "highest_NQR_line_MHz": 2.42}, "Fe": {"Vzz_1e21_V_per_m2": 0.99, "asymmetry": 0.0}, "In": {"Vzz_1e21_V_per_m2": -4.34, "asymmetry": 0.0, "Vzz_axis": "along c", "isotope": "115In", "quadrupole_coupling_size_MHz": 81.0, "highest_NQR_line_MHz": 13.5}}}, "structure": {"cell": {"a": 3.077, "c": 9.799}, "sites": [["Ti", "1a", 0, 0, 0], ["Ti", "2g", 0, 0, 0.2939], ["Fe", "2h", 0.5, 0.5, 0.1566], ["In", "1d", 0.5, 0.5, 0.5]], "relaxed_in": "r²SCAN", "starting_structure": "a guess, made by putting other elements into a known structure and scaling its cell"}, "ground_state": {"method": "r²SCAN", "program": "dft", "energy_above_hull_meV_per_atom": 26, "magnetic_order": "ferrimagnetic", "kind_of_order_is_decided_in_this_method": false}, "notes_on_the_results": {"notes": ["By Löwdin's projections, In's p orbital along the axis of Vzz holds 1.02 electrons, and the two across it 0.83 each on average. These counts move charge from anions to cations, so they compare only between sites with like neighbours, and to about 0.03 electron. In our tests an imbalance of under 0.2 electron followed the gradient poorly.", "At Ti1, Ti2 and Fe, a coarser mesh of k-points may change the gradient by up to a quarter, or by 0.04 × 10²¹ V/m² where it is small.", "The remaining notes are on the crystal's structure and ground state.", "The magnetic order is undecided, since the lowest states are too close to rank with confidence."]}, "run_times": {"this_property": ["r²SCAN single point with electric field gradients, 2 runs (6 atoms, spin-polarised): 30 s (2,048 k-points) and 55 s (4,056 k-points) on 16 vCPUs (AMD EPYC).", "r²SCAN single point (6 atoms, 1,024 k-points, spin-polarised): 66 s on 4 vCPUs (AMD EPYC).", "Together these used 27 vCPU-minutes."]}}